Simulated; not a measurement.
{"formula": "Pt9Cu2Au", "space_group": "P4/mmm", "property": "Mössbauer parameters", "of": {"nucleus": "197Au"}, "method": {"name": "r²SCAN", "program": "dft", "known_error": "Those of linear gold(I) were 11 to 38% too small, and those of square-planar gold(III) up to 1.9 mm/s off, most of all where the measured one is near zero."}, "notes": ["Spin–orbit coupling is left out, which can move the gradients at and beside Pt and Au. In our tests it moved some heavy elements' by next to nothing, and Bi's in Bi₂Se₃ by over half."], "structure": {"cell": {"a": 3.903, "c": 11.719}, "sites": [["Pt", "1a", 0, 0, 0], ["Pt", "2e", 0, 0.5, 0.5], ["Pt", "2g", 0, 0, 0.338], ["Pt", "4i", 0, 0.5, 0.1759], ["Cu", "2h", 0.5, 0.5, 0.3367], ["Au", "1c", 0.5, 0.5, 0]], "relaxed_in": "r²SCAN", "starting_structure": "a calculated one from the Alexandria database"}, "values": {"sites": {"Au": {"isomer_shift_mm_per_s": null, "quadrupole_splitting_mm_per_s": 0.26, "Vzz_1e21_V_per_m2": 2.48, "asymmetry": 0, "Vzz_axis": "along c"}}}, "ground_state": {"method": "r²SCAN", "program": "dft", "energy_above_hull_meV_per_atom": 25, "magnetic_order": "none"}, "notes_on_the_results": {"notes": ["The parameters are for atoms at rest. Velocities are for the γ ray of 77.3 keV. The splitting has the sign of eQVzz, for the ground level's tabulated quadrupole moment Q of +547 mb (Stone, IAEA, INDC(NDS)-0833, 2021).", "At Au the isomer shift comes out as −0.23 mm/s.", "By Löwdin's projections in the DFT code, Au's d orbitals hold 9.66 electrons, and dxy + dx²−y² − (dxz + dyz)/2 − dz² is −0.01, with z along the axis of Vzz. These counts move charge from anions to cations, so they compare only between sites with like neighbours, and to about 0.03 electron. A positive imbalance makes Vzz more positive, but uneven p orbitals, which aren't counted, often outweigh it.", "The isomer shift is against a source in Pt, from the density at the nucleus by a straight line that is fitted to the measured shifts of 12 sites. It misses those by nearly a fifth of their range, so the shift isn't given as a value."]}, "run_times": {"this_property": ["r²SCAN single point with electric field gradients (12 atoms, 1,024 k-points): 1.7 min on 4 vCPUs (Intel Xeon).", "r²SCAN single point with electric field gradients on a coarser k-mesh as a check (12 atoms, 486 k-points): 41 s on 4 vCPUs (Intel Xeon).", "r²SCAN single point (12 atoms, 486 k-points): 61 s on 4 vCPUs (Intel Xeon).", "Together these used 14 vCPU-minutes."]}}